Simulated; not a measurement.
{"formula": "TeSeO4", "space_group": "Cc", "property": "spin–orbit splittings at the band edges", "method": {"name": "r²SCAN with spin–orbit coupling", "program": "dft", "known_error": "In our tests on 11 semiconductors with no atom heavier than tellurium, r²SCAN's split-off energies were typically 5% under the measured ones (in Carrier and Wei, arXiv:cond-mat/0403409), while its gaps are usually too narrow, and its spin splittings have had only one test against measurement (Sakano et al., arXiv:1205.3005)."}, "notes": ["The bands, and so the gap, were made self-consistent with spin–orbit coupling, with no atom moved.", "Coordinates of k are in the reciprocal axes of the conventional cell.", "The remaining notes are on the crystal's structure and ground state.", "The gap in r²SCAN is typically 20 to 30% too narrow, by our tests.", "With spin–orbit coupling a gap in r²SCAN is usually too narrow, so it needn't be nearer the real one than the gap without."], "values": {"r²SCAN_gap_without_the_coupling_eV": 3.41, "r²SCAN_gap_with_the_coupling_eV": 3.28, "valence_top_at": "near k = (0.19, 0.48, −0.5)", "conduction_bottom_at": "near k = (0.12, 0.42, 0.37)", "valence_spin_splitting_meV": 38, "conduction_spin_splitting_meV": 73}, "structure": {"cell": {"a": 8.078, "b": 12.558, "c": 4.461, "beta": 123.4}, "sites": [["Te", "4a", 0, 0.1107, 0], ["Se", "4a", 0.0015, 0.3777, 0.2584], ["O", "4a", 0.1882, 0.3902, 0.1808], ["O", "4a", 0.3147, 0.1068, 0.3124], ["O", "4a", 0.4979, 0.4528, 0.885], ["O", "4a", 0.4988, 0.2544, 0.8238]], "relaxed_in": "r²SCAN", "starting_structure": "a measured one from the Crystallography Open Database"}, "ground_state": {"method": "r²SCAN", "program": "dft", "energy_above_hull_meV_per_atom": 0, "magnetic_order": "none"}, "notes_on_the_results": {"notes": ["Without the coupling, neither edge is a threefold level that lies clear of the other bands, so no split-off energy is given.", "Spins at the valence edge: the band's two branches lie 38 meV apart, with their spins along [0 3 −2]. The edge is a valley away from the k-points at which time reversal makes them meet, so it has no Rashba coefficient. Of such points the band comes nearest to the edge at the zone-boundary point k = (0.5, 0.5, −0.5), 88 meV lower, near which its branches part by 2αk, with α of 0.10 eV Å along [1 0 1] and next to nothing across it.", "Spins at the conduction edge: the band's two branches lie 73 meV apart, with their spins roughly along [0 1 3]. The edge is a valley away from the k-points at which time reversal makes them meet, so it has no Rashba coefficient. Of such points the band comes nearest to the edge at the zone-boundary point k = (0, 0, 0.5), 87 meV higher, near which its branches part by 2αk, with α of 0.88 eV Å roughly along [1 0 3], 0.31 along [3 0 −1], and next to nothing at right angles to both.", "The remaining notes are on the crystal's structure and ground state.", "The crystal's structure is within 0.1 Å of space group Ima2.", "The crystal's relaxation began in space group P1 with 12 atoms in the primitive cell, and ended within 0.03 Å of the higher symmetry of space group Cc."]}, "run_times": {"this_property": ["r²SCAN+SOC single point with band energies (12 atoms, 45 k-points, with a search for the band edges): 4.4 min on 16 vCPUs (AMD EPYC)."]}}